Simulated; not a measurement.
{"series": "Capture at the levels of Al_Si–K_i in α-quartz SiO₂", "what_changes": "the charge", "about": "These values are gathered from the members' own records, and the series may have further members that aren't given here. A pair of members is compared in the methods that have both. The methods disagree on it if two put it in opposite orders, each by more than any stated margin, and it's otherwise too close to tell if one is within that margin. Signs are counted likewise. A percentage is null where the mean size is within the margin. Agreement between methods doesn't show that they're right.", "quantities": [{"quantity": "the level above the valence band, in eV", "methods_and_checks": ["DFT, in supercells of 120 to 224 sites, with the screened hybrid HSE06, r²SCAN with 1/ε∞ of exact exchange (DD-r²SCAN), the middle-range hybrid HISS and plain r²SCAN. Each has its own band edges and its own curves, along the line between the two charges' minima. A small v is a vacancy. HSE06's levels passed their lab check, missing 55 measured ones, mostly in Si, Ge and GaN, by 0.13 eV on average (10% of the gap), while HISS's and r²SCAN's failed it. HSE06's differences within a host missed by 0.14 eV, nearly their own mean size, its only three in oxides were about 0.4 eV too shallow, and no gate oxide or silicon nitride was checked."], "members": [{"member": "(+1/0)", "note": "Its own record has further notes.", "HSE06": 0.53, "DD-r²SCAN": 2.19, "HISS": 1.07, "r²SCAN": 0.02}, {"member": "(-1/-2)", "note": "-1 is never the stable charge. Its own record has further notes.", "HSE06": 5.89, "DD-r²SCAN": 7.88, "HISS": 6.76, "r²SCAN": 5.12}], "agreement": {"margin": 0.03, "all methods": {"on_each_member's_sign": {"agree": 1, "disagree": 0, "too_close_to_tell": 1}, "on_each_pair's_order": {"agree": 1, "disagree": 0}}, "DD-r²SCAN against HSE06": {"on_each_member's_sign": {"agree": 2, "disagree": 0}, "on_each_pair's_order": {"agree": 1, "disagree": 0}, "mean_difference": 1.83, "mean_absolute_difference_as_percent_of_the_mean_size": 56.9, "mean_absolute_difference_in_changes_between_members_as_percent_of_their_mean_size": 6.2}, "HISS against HSE06": {"on_each_member's_sign": {"agree": 2, "disagree": 0}, "on_each_pair's_order": {"agree": 1, "disagree": 0}, "mean_difference": 0.705, "mean_absolute_difference_as_percent_of_the_mean_size": 22.0, "mean_absolute_difference_in_changes_between_members_as_percent_of_their_mean_size": 6.2}, "r²SCAN against HSE06": {"on_each_member's_sign": {"agree": 1, "disagree": 0, "too_close_to_tell": 1}, "on_each_pair's_order": {"agree": 1, "disagree": 0}, "mean_difference": -0.64, "mean_absolute_difference_as_percent_of_the_mean_size": 19.9, "mean_absolute_difference_in_changes_between_members_as_percent_of_their_mean_size": 4.9}}}, {"quantity": "the mean of the two charges' relaxation energies, in eV", "methods_and_checks": ["DFT, in supercells of 120 to 224 sites, with the screened hybrid HSE06, r²SCAN with 1/ε∞ of exact exchange (DD-r²SCAN), the middle-range hybrid HISS and plain r²SCAN. Each has its own band edges and its own curves, along the line between the two charges' minima. A small v is a vacancy. These missed their lab check: 20 in HSE06, mostly in GaN, were too large by 0.17 eV on average (53% of their mean), as an offset and not a factor, though changes within a host were good to 28%."], "members": [{"member": "(+1/0)", "note": "Its own record has further notes. HSE06's and r²SCAN's rest on an extended curve.", "HSE06": 1.16, "DD-r²SCAN": 1.62, "HISS": 1.49, "r²SCAN": 0.57}, {"member": "(-1/-2)", "note": "-1 is never the stable charge. Its own record has further notes.", "HSE06": 2.24, "DD-r²SCAN": 2.43, "HISS": 2.44, "r²SCAN": 2.14}], "agreement": {"margin": 0.03, "all methods": {"on_each_member's_sign": {"agree": 2, "disagree": 0}, "on_each_pair's_order": {"agree": 1, "disagree": 0}}, "DD-r²SCAN against HSE06": {"on_each_member's_sign": {"agree": 2, "disagree": 0}, "on_each_pair's_order": {"agree": 1, "disagree": 0}, "mean_difference": 0.325, "mean_absolute_difference_as_percent_of_the_mean_size": 19.1, "mean_absolute_difference_in_changes_between_members_as_percent_of_their_mean_size": 25.0}, "HISS against HSE06": {"on_each_member's_sign": {"agree": 2, "disagree": 0}, "on_each_pair's_order": {"agree": 1, "disagree": 0}, "mean_difference": 0.265, "mean_absolute_difference_as_percent_of_the_mean_size": 15.6, "mean_absolute_difference_in_changes_between_members_as_percent_of_their_mean_size": 12.0}, "r²SCAN against HSE06": {"on_each_member's_sign": {"agree": 2, "disagree": 0}, "on_each_pair's_order": {"agree": 1, "disagree": 0}, "mean_difference": -0.345, "mean_absolute_difference_as_percent_of_the_mean_size": 20.3, "mean_absolute_difference_in_changes_between_members_as_percent_of_their_mean_size": 45.4}}}]}